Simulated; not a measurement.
{"material": "YC₂ on AlGaN₂(10-10)", "family": "contacts to nitride semiconductors", "design": {"semiconductor": "AlGaN2", "face": "(10-10)", "contact": "YC2"}, "name": "YC₂ on AlGaN₂(10-10)", "semiconductor": "AlGaN2", "semiconductor_face": "(10-10)", "contact": "YC2", "contact_structure": "relaxed from COD 1532420", "contact_space_group": "I4/mmm", "spin": "none, so any magnetic order is left out", "terminating_element": null, "segregated_element": null, "method": "Periodic cells of alternating semiconductor and contact, each with two interfaces and its own orientation of the contact, which takes the strain. The learned potential PET-MAD chose each cell's endings and arrangement. Our DFT code then relaxed all but the semiconductor's middle in r²SCAN (PAW, 480 eV). A barrier joins r²SCAN's Fermi level to the bulk's HSE06 band edges through the electrostatic potential in that middle, with spin–orbit coupling in the valence edge. It is the named face's, and the interface energy is the mean of that face's and the opposite one's. The interface energy is against the bulk semiconductor and the strained contact, whose strain energy is the learned potential's, at the chemical potentials given, which are in the middle of any range that is left free, and against the pure element for any added atoms. That with no reservoir has each cell at the potentials that favour it least, of those that the two crystals allow with the difference between the two mixed elements held as given. A relaxation has settled once its forces are under 0.12 eV/Å and the next step promises under 0.03 eV, or once they are under 0.35 eV/Å and two steps have gained under 0.03 eV.", "check_against_measurements": {"summary": "This method failed its comparison with measurements on such contacts. Against published electron barriers of 13 contacts on GaN and AlN, it was 1.16 eV off (root mean square), though studies of n-type and p-type layers differ by more than that among themselves. Within one study, the difference between two contacts was 1.00 eV off, which is worse than the 0.42 eV of predicting none. AlGaN₂, BN, most compounds and interface energies are unchecked. That comparison came before the search was made to favour stoichiometric faces, and a rerun of most of its cases was still worse than predicting none. The calculated gaps of GaN and AlN are 3.15 and 5.61 eV, against a measured 3.43 (Liu et al., MRS Proceedings) and 6.02 (Physical Review B 82, 075208, 2010). So these values are this method's, and aren't known to be a real contact's.", "properties": {}}, "notes": ["with one cell, the barrier is that of the arrangement found, and another search could give a different one", "this face is nonpolar, but the ordered crystal's two sides differ, so the barrier is one side's, and is rough, as the potential's slope in the semiconductor's middle is followed in a straight line to the face", "every interface is clean and at 0 K; the search lets the outer 3 to 4 Å of each crystal mix, which for a reactive metal can take up most or all of the contact, as that may be only 11 Å thick", "the search is short and can miss the lowest arrangement, and the barriers have no image lowering or band bending", "the k-mesh is shifted to leave out the zone's centre, so states at a band's very edge aren't sampled; a negative barrier means that the Fermi level lies in the band, and its size is rough", "VASP supplied the band edges' small steps from the k-mesh to the true extrema, and the spin–orbit shift", "the two mixed elements' chemical potentials differ as the energies of formation of AlN and GaN do, or as nearly as the contact allows", "in choosing the cells, any more or less N than a stoichiometric face has was priced at whichever end of the semiconductor's range of chemical potentials favours it least", "AlGaN₂ is an ordered crystal, which stands for the alloy with equal parts"], "electron_barrier_eV": 1.71, "hole_barrier_eV": 2.47, "hse06_band_gap_eV": 4.18, "interface_energy_J_per_m2": 0.92, "interface_energy_with_no_reservoir_J_per_m2": 1.58, "values_are": "means over the cells", "cells_without_a_result": 0, "barrier_standard_error_eV": 0.27, "barrier_standard_error_is": "from the 0.27 eV by which such a contact's cells usually scatter", "chemical_potentials_against_the_elements_eV": {"Al": -2.6, "Ga": -0.65, "N": -0.65, "Y": -0.67, "C": -0.34}, "cells": [{"contact_face": "(110)", "contact_strains_percent": [1.7, -1.9], "area_angstrom2": 32.1, "formula": "C20Al18Ga18N37Y13", "electron_barrier_eV": 1.71, "hole_barrier_eV": 2.47, "interface_energy_J_per_m2": 0.92, "rough_electron_barrier_at_the_opposite_face_eV": 1.18, "k_mesh": [6, 4, 1], "largest_force_eV_per_angstrom": 0.067, "relaxation_settled": true, "thickest_mixed_layer_angstrom": 1.5, "contact_atoms": 33, "contact_atoms_over_3.6_angstrom_from_the_semiconductors": 20, "structure_from_the_learned_potential": {"lattice_angstrom": [[0.0, 5.098, 0.0], [-6.291, 0.0, 0.0], [2.498, 1.822, 40.569]], "species": ["C", "C", "Y", "C", "C", "Y", "Y", "Y", "C", "C", "N", "N", "Al", "Al", "N", "Ga", "Ga", "N", "N", "Al", "N", "Al", "N", "N", "Ga", "Ga", "Al", "N", "Al", "N", "Ga", "N", "Ga", "N", "Al", "N", "Al", "N", "Ga", "N", "Ga", "N", "Al", "N", "Al", "N", "Ga", "N", "Ga", "N", "Al", "N", "Al", "N", "Ga", "N", "Ga", "N", "Al", "N", "Al", "N", "Ga", "N", "Ga", "N", "Al", "Al", "N", "N", "N", "N", "Ga", "Ga", "Al", "Al", "N", "N", "N", "N", "Ga", "Ga", "Y", "C", "Y", "C", "Y", "N", "C", "Y", "Y", "C", "C", "C", "C", "C", "Y", "Y", "C", "C", "C", "C", "Y", "Y", "C", "C"], "cartesian_positions_angstrom": [[-4.062, 0.871, -15.927], [-5.364, 0.874, -15.932], [-4.71, 3.447, -16.018], [-2.22, 3.371, -15.812], [-0.913, 3.37, -15.802], [-1.566, 0.786, -15.701], [-4.715, 1.15, -13.481], [-1.576, 3.162, -13.244], [-0.87, 0.625, -13.184], [-2.271, 0.624, -13.185], [-0.056, 3.193, -11.421], [-3.092, 3.192, -11.42], [-0.106, 5.064, -11.283], [-3.036, 5.064, -11.284], [-4.718, 0.598, -10.64], [-4.719, 2.607, -10.54], [-1.573, 2.502, -10.364], [-1.572, 0.563, -10.302], [-4.719, 3.207, -8.7], [-4.717, 5.102, -8.648], [-1.573, 3.198, -8.591], [-1.572, 5.08, -8.53], [-3.173, 0.577, -7.721], [-6.263, 0.577, -7.721], [-3.164, 2.541, -7.714], [-6.272, 2.541, -7.714], [-6.28, 0.006, -5.883], [-6.286, 3.212, -5.915], [-3.154, 0.006, -5.883], [-3.151, 3.212, -5.916], [-1.573, 2.55, -4.994], [-1.573, 0.584, -4.994], [-4.718, 2.55, -4.994], [-4.718, 0.584, -4.994], [-4.718, 0.012, -3.178], [-4.718, 3.217, -3.178], [-1.573, 0.012, -3.178], [-1.573, 3.217, -3.178], [-6.291, 2.55, -2.27], [-6.291, 0.584, -2.27], [-3.145, 2.55, -2.27], [-3.145, 0.584, -2.27], [-3.145, 0.012, -0.454], [-3.145, 3.217, -0.454], [-6.291, 0.012, -0.454], [-6.291, 3.217, -0.454], [-4.718, 2.55, 0.454], [-4.718, 0.584, 0.454], [-1.573, 2.55, 0.454], [-1.573, 0.584, 0.454], [-1.573, 0.012, 2.27], [-1.573, 3.217, 2.27], [-4.718, 0.012, 2.27], [-4.718, 3.217, 2.27], [-3.145, 2.55, 3.178], [-3.145, 0.584, 3.178], [-6.291, 2.55, 3.178], [-6.291, 0.584, 3.178], [-6.291, 0.012, 4.994], [-6.291, 3.217, 4.994], [-3.145, 0.012, 4.994], [-3.145, 3.217, 4.994], [-1.573, 2.553, 5.896], [-1.57, 0.59, 5.895], [-4.717, 2.555, 5.9], [-4.722, 0.59, 5.903], [-1.562, 5.108, 7.685], [-4.73, 5.112, 7.698], [-1.571, 3.216, 7.735], [-4.718, 3.218, 7.744], [-3.139, 0.6, 8.567], [-0.011, 0.58, 8.622], [-3.143, 2.562, 8.642], [0.0, 2.542, 8.638], [-3.125, 5.118, 10.315], [-0.003, 5.092, 10.421], [-0.004, 3.198, 10.483], [-3.129, 3.225, 10.53], [-4.705, 0.573, 11.264], [-1.61, 0.563, 11.365], [-1.55, 2.52, 11.396], [-4.738, 2.564, 11.501], [-3.646, 4.954, 13.102], [-1.52, 2.864, 13.642], [-0.796, 0.238, 13.621], [-2.793, 2.532, 13.934], [-5.142, 2.602, 14.556], [-5.184, 0.125, 14.615], [-2.0, 0.138, 15.76], [-2.093, 2.677, 16.571], [-5.069, 0.102, 16.856], [-4.573, 2.662, 16.933], [-5.91, 2.666, 16.917], [-2.309, 0.125, 17.002], [-2.842, 2.67, 19.486], [-6.011, 0.117, 19.415], [-5.35, 2.663, 19.434], [-2.223, 0.12, 19.457], [-1.559, 2.668, 19.451], [-4.718, 0.117, 19.461], [-2.863, 0.119, 22.06], [-6.008, 2.661, 22.085], [-5.359, 0.108, 22.13], [-2.217, 2.671, 22.078], [-1.563, 0.119, 22.06], [-4.722, 2.66, 22.092]]}, "structure_relaxed_in_r2scan": {"lattice_angstrom": [[0.0, 5.098, 0.0], [-6.291, 0.0, 0.0], [2.448, 2.023, 40.696]], "species": ["C", "C", "Y", "C", "C", "Y", "Y", "Y", "C", "C", "N", "N", "Al", "Al", "N", "Ga", "Ga", "N", "N", "Al", "N", "Al", "N", "N", "Ga", "Ga", "Al", "N", "Al", "N", "Ga", "N", "Ga", "N", "Al", "N", "Al", "N", "Ga", "N", "Ga", "N", "Al", "N", "Al", "N", "Ga", "N", "Ga", "N", "Al", "N", "Al", "N", "Ga", "N", "Ga", "N", "Al", "N", "Al", "N", "Ga", "N", "Ga", "N", "Al", "Al", "N", "N", "N", "N", "Ga", "Ga", "Al", "Al", "N", "N", "N", "N", "Ga", "Ga", "Y", "C", "Y", "C", "Y", "N", "C", "Y", "Y", "C", "C", "C", "C", "C", "Y", "Y", "C", "C", "C", "C", "Y", "Y", "C", "C"], "cartesian_positions_angstrom": [[-4.07, 0.63, -16.075], [-5.369, 0.631, -16.071], [-4.72, 3.189, -16.185], [-2.223, 3.151, -15.896], [-0.925, 3.152, -15.893], [-1.574, 0.594, -15.724], [-4.718, 0.732, -13.648], [-1.574, 3.039, -13.231], [-0.856, 0.521, -13.28], [-2.29, 0.52, -13.283], [-0.085, 3.21, -11.372], [-3.06, 3.21, -11.373], [-0.122, 5.079, -11.3], [-3.025, 5.08, -11.3], [-4.719, 0.594, -10.625], [-4.718, 2.604, -10.601], [-1.572, 2.54, -10.33], [-1.573, 0.599, -10.299], [-4.718, 3.206, -8.706], [-4.718, 5.106, -8.683], [-1.573, 3.218, -8.546], [-1.573, 5.1, -8.541], [-3.177, 0.587, -7.718], [-6.26, 0.587, -7.718], [-3.175, 2.551, -7.722], [-6.261, 2.551, -7.722], [-6.28, 0.008, -5.898], [-6.283, 3.212, -5.904], [-3.157, 0.008, -5.898], [-3.153, 3.212, -5.904], [-1.573, 2.55, -4.994], [-1.573, 0.584, -4.994], [-4.718, 2.55, -4.994], [-4.718, 0.584, -4.994], [-4.718, 0.012, -3.178], [-4.718, 3.217, -3.178], [-1.573, 0.012, -3.178], [-1.573, 3.217, -3.178], [-6.291, 2.55, -2.27], [-6.291, 0.584, -2.27], [-3.145, 2.55, -2.27], [-3.145, 0.584, -2.27], [-3.145, 0.012, -0.454], [-3.145, 3.217, -0.454], [-6.291, 0.012, -0.454], [-6.291, 3.217, -0.454], [-4.718, 2.55, 0.454], [-4.718, 0.584, 0.454], [-1.573, 2.55, 0.454], [-1.573, 0.584, 0.454], [-1.573, 0.012, 2.27], [-1.573, 3.217, 2.27], [-4.718, 0.012, 2.27], [-4.718, 3.217, 2.27], [-3.145, 2.55, 3.178], [-3.145, 0.584, 3.178], [-6.291, 2.55, 3.178], [-6.291, 0.584, 3.178], [-6.291, 0.012, 4.994], [-6.291, 3.217, 4.994], [-3.145, 0.012, 4.994], [-3.145, 3.217, 4.994], [-1.573, 2.552, 5.908], [-1.57, 0.591, 5.886], [-4.717, 2.554, 5.912], [-4.72, 0.59, 5.895], [-1.558, 5.11, 7.693], [-4.727, 5.115, 7.708], [-1.571, 3.217, 7.725], [-4.716, 3.219, 7.735], [-3.133, 0.608, 8.559], [-0.006, 0.585, 8.616], [-3.143, 2.566, 8.655], [0.002, 2.545, 8.651], [-3.118, 5.13, 10.326], [0.007, 5.097, 10.444], [-0.001, 3.204, 10.463], [-3.125, 3.235, 10.5], [-4.688, 0.581, 11.252], [-1.599, 0.566, 11.368], [-1.547, 2.529, 11.384], [-4.729, 2.562, 11.506], [-3.626, 4.937, 13.12], [-1.575, 2.97, 13.502], [-0.845, 0.35, 13.667], [-2.773, 2.528, 13.915], [-5.119, 2.614, 14.55], [-5.197, 0.185, 14.586], [-1.987, 0.147, 15.826], [-2.12, 2.697, 16.706], [-5.131, 0.119, 16.844], [-4.58, 2.662, 16.889], [-5.923, 2.701, 16.893], [-2.302, 0.138, 17.064], [-2.909, 2.679, 19.483], [-6.058, 0.133, 19.444], [-5.412, 2.674, 19.359], [-2.273, 0.129, 19.507], [-1.624, 2.675, 19.431], [-4.764, 0.132, 19.473], [-2.923, 0.116, 22.072], [-6.062, 2.66, 22.091], [-5.415, 0.11, 22.102], [-2.278, 2.667, 22.017], [-1.609, 0.114, 22.063], [-4.785, 2.66, 22.106]]}}], "notes_on_the_results": {"notes": ["the search could add or remove atoms at the chemical potentials given, as if from a reservoir, and the interface energy includes what that gained; had the two crystals been their only source, with pure elements left over or the alloy's proportions shifted, the same cells would give 1.58 J/m², or less if those elements reacted in turn"]}, "run_times": ["structure search with the learned potential PET-MAD (106 atoms): 487 s on 16 vCPUs (AMD EPYC).", "r²SCAN relaxation in our DFT code (106 atoms): 203 s on 16 vCPUs (Intel Xeon).", "r²SCAN single point in our DFT code (106 atoms): 208 s on 16 vCPUs (AMD EPYC)."]}